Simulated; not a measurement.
{"formula": "Y5Co2Ag", "space_group": "I4/mcm", "property": "plasma frequency and Fermi velocity", "method": {"name": "r²SCAN", "program": "The DFT code and BoltzTraP2 26.3.1", "known_error": "In our tests on 28 metals, its plasma frequencies missed the measured ones by 13% in the median and were mostly too high, most of all in the magnets Fe and FeSn, at 1.7 and 2.6 times the measured."}, "notes": ["BoltzTraP2 interpolated the bands from 380 irreducible k-points. The sums over the Fermi surface are at 300 K, without spin–orbit coupling. The plasma frequency is Drude's, unscreened. All electrons are taken to have one mean free path λ, which isn't calculated. Correlations that make electrons heavier are left out.", "These are the figures of the magnetic order that is given, and can change much with that order.", "The remaining notes are on the crystal's structure and ground state.", "r²SCAN puts the magnetic metals Cr, Fe and Co too low in energy beside many of their compounds, so one that has been made can seem unstable, most of all where that element is among its competing phases.", "r²SCAN can give a metal moments that are too large, or that the real one lacks, and can choose the wrong order."], "values": {"plasma_frequency_eV": 1.82, "rms_fermi_velocity_1e5_m_per_s": 2.06, "resistivity_times_mean_free_path_1e-16_ohm_m2": 33.2, "lowest_plasma_frequency_eV": 1.62, "highest_plasma_frequency_eV": 1.91, "resistivity_times_mean_free_path_along_best_axis_1e-16_ohm_m2": 30.7, "resistivity_times_mean_free_path_along_worst_axis_1e-16_ohm_m2": 39.5, "spin_polarisation_of_current_percent": 8}, "structure": {"cell": {"a": 7.684, "c": 13.015}, "sites": [["Y", "4c", 0, 0, 0], ["Y", "16l", 0.1585, 0.6585, 0.1355], ["Co", "8h", 0.3644, 0.8644, 0], ["Ag", "4a", 0, 0, 0.25]], "relaxed_in": "r²SCAN", "starting_structure": "a calculated one from the Alexandria database"}, "ground_state": {"method": "r²SCAN", "program": "dft", "energy_above_hull_meV_per_atom": 43, "magnetic_order": "ferrimagnetic"}, "notes_on_the_results": {"notes": ["The plasma frequency is 1.91 eV in the ab plane and 1.62 along c, with a root mean square of 1.82.", "The resistivity times λ is 30.7 × 10⁻¹⁶ Ω m² in the ab plane and 39.5 along c, with a harmonic mean of 33.2.", "The mean plasma frequency is 1.34 eV for the majority spin and 1.24 eV for the minority spin, which add in squares. In these sums the two spins have 0.32 and 0.40 states per eV and atom, with root-mean-square velocities of 2.27 and 1.88 × 10⁵ m/s. With one relaxation time, the current's spin polarisation is 8%, in favour of the majority spin."]}, "run_times": {"this_property": ["r²SCAN single point with band energies, 7 runs (16 atoms, 256 k-points, spin-polarised): from 47 s (bands at 27 k-points) to 2.2 min (bands at 320 k-points) on 16 vCPUs (AMD EPYC), summing to 11 min.", "BoltzTraP2, band interpolation and Boltzmann transport, 4 runs (16 atoms, 21 bands): from 4 s (27 irreducible k-points) to 7 s (380 irreducible k-points) on 4 vCPUs (AMD EPYC), summing to 19 s.", "Together these used 3.1 vCPU-hours."]}}